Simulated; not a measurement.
{"formula": "Ag5SeO6", "space_group": "C2/m", "property": "optical response and colour of a metal", "method": {"name": "r²SCAN", "program": "dft", "known_error": "In our tests on 21 metals, its reflectance near 633 nm missed the measured one by 4 percentage points in the median, but by 19 to 28 in copper, TiN and AuAl₂, and in an earlier test by 38 in VN."}, "notes": ["The spectrum is that of independent particles, without local fields or spin–orbit coupling. The free electrons' damping isn't calculated, but taken as 0.1 eV. The transitions between bands are smeared by 0.1 eV, and their lifetimes, which would smooth peaks and dips, are left out.", "A reflectance is a flat surface's at normal incidence, and the colour is that of its mirror reflection in daylight. They and ε are means over polarisations. The film is free-standing and has that mean ε, and the sunlight is AM1.5G. The sphere is far smaller than the wavelength, and a value for a range is a mean over photon energy.", "r²SCAN puts the filled d bands of Ag too high, so any transitions from them begin too low, in a true metal by some tenths of an eV.", "The lowest plasmon is taken as the first energy at which ε₁ rises through zero with an ε₂ under 2, or under 5 if that zero is sharp. The strongest peak of energy loss can lie far higher. Over 8 eV ε₁ often grazes zero, so the plasmon can be many eV wide, and another zero could have counted. Its energy hasn't been tested against measurement."], "caution": "The crystal's structure or ground state is in some doubt; see the notes after the results.", "structure": {"cell": {"a": 5.942, "b": 10.026, "c": 5.819, "beta": 116}, "sites": [["Ag", "2a", 0, 0, 0], ["Ag", "4g", 0, 0.3382, 0], ["Ag", "4h", 0, 0.1756, 0.5], ["Se", "2d", 0, 0.5, 0.5], ["O", "4i", 0.2863, 0, 0.6441], ["O", "8j", 0.1909, 0.3704, 0.7271]], "relaxed_in": "r²SCAN", "starting_structure": "a calculated one from the Alexandria database"}, "values": {"unscreened_plasma_energy_of_free_electrons_eV": 1.74, "least_unscreened_plasma_energy_over_polarisations_eV": 0.57, "polarisation_of_plasmon_and_onset": "in the direction in which the crystal conducts best", "lowest_plasmon_eV": 11.21, "interband_onset_eV": null, "reflectance_percent": {"450 nm": 17, "550 nm": 18, "633 nm": 18, "650 nm": 17}, "permittivity_at_633_nm": {"ε1": 4.4, "ε2": 2.9}, "interband_ε2": {"0.5 eV": 16, "0.75 eV": 12, "1 eV": 4.8, "1.25 eV": 3.2, "1.5 eV": 2.5, "2 eV": 3.0, "3 eV": 2.2, "5 eV": 3.6}, "colour_CIELAB": {"L*": 50, "a*": -1, "b*": 3, "C*": 3}, "sunlight_absorbed_by_an_opaque_piece_percent": 75, "daylight_through_a_10_nm_film_percent": 71, "width_of_hyperbolic_range_eV": 0.32, "absorption_of_a_small_sphere_in_water_um2_per_um3": {"400 to 700 nm": 12, "700 to 1350 nm": 12}, "mean_interband_ε2_from_800_to_2500_nm": 7.4}, "ground_state": {"method": "r²SCAN", "program": "dft", "energy_above_hull_meV_per_atom": 81, "magnetic_order": "none"}, "notes_on_the_results": {"notes": ["The free electrons' plasma energy is 1.74 eV (2.7 at 55° from a, 1.1 along b and 0.6 at 29° from c). The plasmon is given for light polarised in the direction in which the crystal conducts best. That polarisation's ε₁ first rises through zero at 1.46 eV, but with an ε₂ of 3.1 that is too damped to count as a plasmon. With such a loss a zero counts only if its width is under a fifth of its energy, and this one's width is 0.89 eV. The lowest zero that is sharp, or has little loss, is the plasmon at 11.21 eV.", "Up to 8 eV, the mean ε₂ of the transitions between bands has local peaks of 18 at 0.6 eV, 3.3 at 2.2 eV and 4.0 at 6.0 eV. For light polarised in the direction in which the crystal conducts best, the ε₂ of the transitions between bands is already over 1 at 0.3 eV, the lowest energy that is looked at, so no onset is given. A clear window, in which it stays under 1 just above the plasmon, is looked for only where the plasmon lies under 5 eV.", "At 633 nm, by axis, ε is 2.8 + 2.2i at 55° from a, 4.7 + 4.5i along b and 5.7 + 2.0i at 29° from c. Depending on the polarisation, the reflectance runs from 12 to 23%, a contrast of 10 points by the unrounded values.", "Between 0.5 and 5 eV, a small sphere of it in water absorbs with its most prominent peak at 1.19 eV, where its cross-section for each volume is 15 μm² per μm³ and ε is −2.6 + 4.1i for the polarisation that absorbs most. By 5 eV that cross-section has risen further, to 29. The sphere's plasmon needs ε₁ near −3.5 and a small ε₂.", "From 0.70 eV to 1.02 eV the crystal is hyperbolic: ε₁ is negative for one polarisation and positive for another, and in both larger in size than ε₂. The loss matters least at 0.84 eV, where ε is −12 + 7.2i at 56° from a and 4.5 + 2.0i at 30° from c. Its lower end is set by the negative ε₁, and just beyond it ε is −19 + 19i at 53° from a. Its upper end is set by the negative ε₁, and just beyond it ε is −5.1 + 5.1i at 55° from a.", "The remaining notes are on the crystal's structure and ground state.", "By the formula's charges, there are holes on its Ag or its anions, which r²SCAN may spread too far. So the real crystal may have moments or a gap, as most other salts with such holes do in our calculations."]}, "run_times": {"this_property": ["r²SCAN single point with independent-particle optics (12 atoms, 360 k-points, 180-point k-mesh for the optics, 124 bands, k·p interpolation between the k-points): 2.2 min on 16 vCPUs (Intel Xeon)."]}}